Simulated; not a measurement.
{"guest": "I", "face": "CoSi₂(110)", "about": "I in place of Co, from the face inwards. That bears on whether it gathers at the face of a growing film of CoSi2, or is buried in it. The face was cut from the crystal with a = 5.35 Å, with Co and Si outermost.", "method": "Plane-wave PAW DFT in VASP 6.6.1, with its usual datasets at 450 eV. rev-vdW-DF2 made the structures, from the proposals of the learned potential PET-MAD. RPBE, BEEF-vdW and r²SCAN+rVV10 are single points on those, with all lengths scaled to each one's own lattice. The face is an ideal one, in a small cell with no other defect, and energies are electronic unless they say otherwise. The slab is Co24Si48, 9.5 Å thick with its lowest 24 atoms held, in a cell of 0.81 nm² by 23 Å. Its k-mesh is 2×2 shifted for structures and 4×4 shifted for energies, which are extrapolated from a Gaussian smearing of 0.2 eV, and have a dipole correction. The slab's runs have no spin, and each state was tested for a magnet from one start in rev-vdW-DF2. Against rev-vdW-DF2's, lengths are +0.7% in RPBE, +0.2% in BEEF-vdW, -0.7% in r²SCAN+rVV10. The guest is counted from HI less ½ H2, in the gas, and the atom that it replaces from ferromagnetic solid Co, which needn't be in equilibrium with this compound.", "search": "One Co atom was replaced in each of 3 of its planes. At each site, PET-MAD relaxed 32 starts up to 1.5 Å off the site, and DFT the lowest one or two that stayed within 2.4 Å of it and left the other atoms on theirs. Any structure in which whole planes of the film had slid was set aside, even if lower, since these values are for the unfaulted film. The guest may be lower between the atoms, on top of the face, or where a neighbour has filled the site, none of which is sought here, and nor is any barrier.", "known_errors": ["Our check against measurements, mostly quoted ones, had only lone atoms in pure metals, with no halogen and only two on a lattice site. It added the interstitials' zero-point energies. For the deepest H's energy against the enthalpy of solution in the bulk, in 14 cases (H), rev-vdW-DF2 was off by a mean 0.11 eV (24% of their mean size), and by 21% in the changes between them, which met our mark. The first figure is 42% in RPBE, 52% in BEEF-vdW and 23% in r²SCAN+rVV10. For the face's state against the deepest, beside the enthalpy of segregation, in 15 cases (C, S, Si and H), rev-vdW-DF2 was off by a mean 0.29 eV (23% of their mean size), and by 56% in the changes between them, which missed our mark. The first figure is 25% in RPBE, 25% in BEEF-vdW and 30% in r²SCAN+rVV10. Those on a lattice site were off by 0.70 eV (50%) and 0.75 eV (79%), against measurements that we had marked beforehand as weak.", "In random samples, the differences between a case's states and tops moved by a mean 0.01 eV (1% of their mean size) and at most 0.10 eV, in 174 cases, with two more k-points each way in rev-vdW-DF2. Lone atoms' formation energies then moved by a mean 0.01 eV (1% of their mean size) and at most 0.14 eV, in 171 cases. The Bader charges' grid wasn't tested.", "Our DFT code, a second code with its own datasets, differed on the energies between states and tops by a mean 0.02 eV (1% of their mean size) and at most 0.14 eV, in 122 cases, and in r²SCAN+rVV10 by a mean 0.02 eV (1% of their mean size) and at most 0.15 eV, in 122 cases. It didn't repeat the formation energies.", "On lattice sites, a larger slab moved those differences in rev-vdW-DF2 by a mean 0.11 eV (13% of their mean size) and at most 0.53 eV, in 18 cases, and the formation energies by a mean 0.09 eV (5% of their mean size) and at most 0.59 eV, in 20 cases.", "Between the atoms, a larger slab moved those differences in rev-vdW-DF2 by a mean 0.08 eV (4% of their mean size) and at most 0.37 eV, in 9 cases, and the formation energies by a mean 0.05 eV (4% of their mean size) and at most 0.20 eV, in 9 cases.", "With three times the starts, on the same potential, 1 of 119 states and 1 of 15 tops were new or over 0.05 eV lower."], "sites": [{"site_under_the_outermost_atoms_Å": 0.0, "the_guest_lies": "beside or over the vacancy, rather than in it", "formation_energy_eV": {"rev-vdW-DF2": -0.22, "RPBE": 0.43, "BEEF-vdW": 0.03, "r²SCAN+rVV10": -0.29, "range": "0.72 eV, 297% of their mean size", "signs": "differ"}, "energy_over_that_at_3.8_Å_eV": {"rev-vdW-DF2": -5.03, "RPBE": -4.87, "BEEF-vdW": -5.07, "r²SCAN+rVV10": -5.45, "range": "0.58 eV, 11% of their mean size", "signs": "agree"}, "in_rev-vdW-DF2": {"move_off_the_site_Å": 2.38, "height_over_the_clean_face's_outermost_atoms_Å": 1.85, "nearest_neighbours_Å": {"Si": [2.66, 2.82]}, "bader_charge_e": -0.34, "largest_move_of_a_film_atom_Å": 0.44, "it_and_its_neighbours_Å": "I 0.00 0.00 1.85; Si -1.33 1.23 -0.10; Si 1.73 -1.41 0.13"}}, {"site_under_the_outermost_atoms_Å": 1.9, "outcome": "No minimum was found with the guest on that site. DFT's starts ended 1 with the guest over 2.4 Å from the site and 3 with one of the film's atoms moved by over 1.5 Å."}, {"site_under_the_outermost_atoms_Å": 3.8, "the_guest_lies": "in the site", "formation_energy_eV": {"rev-vdW-DF2": 4.81, "RPBE": 5.3, "BEEF-vdW": 5.09, "r²SCAN+rVV10": 5.16, "range": "0.49 eV, 10% of their mean size", "signs": "agree"}, "in_rev-vdW-DF2": {"move_off_the_site_Å": 0.27, "height_over_the_clean_face's_outermost_atoms_Å": -3.52, "nearest_neighbours_Å": {"Si": [2.72, 2.72, 2.72, 2.72, 2.82, 2.82, 2.83, 2.83]}, "bader_charge_e": -0.51, "largest_move_of_a_film_atom_Å": 0.75, "it_and_its_neighbours_Å": "I 0.00 0.00 -3.52; Si -2.72 0.00 -3.72; Si 2.72 0.00 -3.72; Si 0.91 -2.56 -3.72; Si -0.91 2.56 -3.72; Si -0.87 -1.22 -5.91; Si 0.87 1.22 -5.91; Si -0.89 -1.26 -1.15; Si 0.89 1.26 -1.15"}}], "run_times": ["rev-vdW-DF2 single points on a crystal at several volumes in VASP, 2 runs (2 to 3 atoms): 390 to 432 s each on 16 vCPUs (AMD EPYC).", "RPBE single points on a crystal at several volumes in VASP, 2 runs (2 to 3 atoms): 37 to 76 s each on 16 vCPUs (AMD EPYC).", "BEEF-vdW single points on a crystal at several volumes in VASP, 2 runs (2 to 3 atoms): 399 to 445 s each on 16 vCPUs (AMD EPYC).", "r²SCAN+rVV10 single points on a crystal at several volumes in VASP, 2 runs (2 to 3 atoms): 148 to 214 s each on 16 vCPUs (AMD EPYC).", "a search with the learned potential PET-MAD, 4 runs (72 atoms): 59 to 156 s each on 16 vCPUs (AMD EPYC, Intel Xeon).", "rev-vdW-DF2 relaxation of a slab in VASP, with the learned potential PET-MAD choosing the steps, 9 runs (72 atoms): 357 to 2,863 s each on 16 vCPUs (AMD EPYC, Intel Xeon).", "rev-vdW-DF2 single point on a slab in VASP, with Bader's charges by critic2, 3 runs (72 atoms): 485 to 1,114 s each on 16 vCPUs (AMD EPYC, Intel Xeon).", "RPBE, BEEF-vdW and r²SCAN+rVV10 single points on a slab in VASP, 3 runs (72 atoms): 2,186 to 3,173 s each on 16 vCPUs (AMD EPYC).", "rev-vdW-DF2 test for spin in VASP, 3 runs (72 atoms): 761 to 1,066 s each on 16 vCPUs (AMD EPYC).", "rev-vdW-DF2 relaxation of a molecule, and its single points in four functionals, in VASP, 2 runs (2 atoms): 132 to 291 s each on 16 vCPUs (AMD EPYC, Intel Xeon)."]}